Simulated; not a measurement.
{"fragment": "Ni(CO)2", "formula": "NiC2O2", "face": "δ-Ni₂Si(100)", "about": "Part of a network of reactions for the thermal atomic layer deposition of Ni2Si on itself. The slab was cut from the crystal at rev-vdW-DF2's lattice (a = 5.016, b = 3.715, c = 7.040 Å), and is 6.9 Å thick, with its lowest 44% of atoms held and Ni outermost. In rev-vdW-DF2 it had the lowest surface energy, by only 1 to 3%, of 57 endings of 9 low-index faces that aren't polar, each in its smallest cell, at chemical potentials midway between those of the film's equilibria with its two neighbouring solids. In rev-vdW-DF2's tests of this slab with Cl, CO and an adatom, a finer k-mesh than the energies' moved an energy of adsorption by up to 0.007 eV (0.5%), a wider cell (where the site was the same) by 0.009 eV (0.7%), and more held layers by 0.07 eV (5.0%), where the percentages are of those energies' mean size. The film is taken to be this form of the crystal, though it may grow in another, or be amorphous.", "method": "Plane-wave PAW DFT. rev-vdW-DF2 made the structures and vibrations, from starts that learned potentials proposed, and r²SCAN+rVV10, optB88-vdW and RPBE are single points on those structures. optB88-vdW is close kin to rev-vdW-DF2, so their agreement shows little, and RPBE has no dispersion, so it binds large fragments too weakly. A star marks what is adsorbed. Each fragment is alone in its cell on a clean face, where a film that grows is crowded and rough. Energies are electronic, with no zero-point energy unless they say so. The slab is Ni48Si24, with its lowest 32 atoms held, in a cell of 1.05 nm² by 22.5 Å, with a dipole correction. Its k-mesh is 2×2 shifted for structures and 3×3 for energies, which are extrapolated from a Gaussian smearing of 0.2 eV. Each energy had a search for lower electronic states. rev-vdW-DF2's also tested for a magnet, and the other methods have spin only where it found one. Free molecules and solids were relaxed in rev-vdW-DF2 too, in cells and meshes of their own, and each method has one cutoff for them and the slab. Atoms count as bonded within 1.22 times the sum of their covalent radii plus 0.1 Å, and hollows of different stacking aren't told apart. Wavenumbers are with the slab held still, so by the reduced mass the stretch of a bond to one of its atoms is too low, by up to about half where that atom is much the lighter.", "search": "The learned potential PET-MAD relaxed 112 starts, which were made by docking it at random sites. It then tried 96 changes to the lowest. Another learned potential relaxed 144 more starts. DFT relaxed 5 of the proposed structures.", "known_errors": ["Against 9 binding energies of H, O and small molecules on Ru, Rh and Ir, derived from measurements, the mean absolute error was 0.33 eV (29% of the mean size) in rev-vdW-DF2, 0.49 (43%) in r²SCAN+rVV10, 0.33 (29%) in optB88-vdW and 0.29 (25%) in RPBE. In rev-vdW-DF2, all of them were too strong. RPBE's error is mostly that of NH₃ and two alkanes, which it binds too weakly or not at all. In rev-vdW-DF2, 7 differences between them of over 0.2 eV (0.61 on average) were 25% off, and 100% had the right sign. So rev-vdW-DF2 missed our pass mark (0.2 eV and 25%, with differences under 50% off and 85% right in sign). Trends between faces are barely tested. No measured case had a halogen, a precursor or a large ligand, or was on Mo or a compound.", "In all 26 whole reactions that were checked against tabulated enthalpies (of metal halides, carbonyls and RuO₄), all four methods put the way from the gaseous precursor to the film too far uphill, by a mean 1.6 to 1.9 eV a molecule (47% to 57% of the mean size). Their spread doesn't show this error, and how it's shared among the steps is unknown.", "A random 75 early fragments were searched again, about three times as hard and from another seed. In rev-vdW-DF2 that found a state over 0.1 eV lower (3% of a mean formation energy) in 6 of them, by at most 0.8 eV. The larger ones among them had had about 50 to 65 starts on PET-MAD, where later ones have 112."], "first_starts_that_became_something_else_on_PET-MAD": {"Ni(CO)* + CO*": 4}, "formation_energy_eV": {"reaction": "Ni(solid) + 2 CH4(g) + 2 H2O(g) → Ni(CO)2* + 6 H2(g)", "rev-vdW-DF2": 2.19, "r²SCAN+rVV10": 2.61, "optB88-vdW": 2.1, "RPBE": 2.81, "range": "0.71 eV, 29% of their mean size (0.51 eV without RPBE)", "signs": "agree"}, "in_rev-vdW-DF2": {"bonded": "Ni to 2 Ni and 1 Si; C to 1 Ni (×2)", "bonds_to_the_slab_Å": {"Ni1–Si(s)": [2.23], "Ni1–Ni(s)": [2.42, 2.42], "C2–Ni(s)": [1.84], "C4–Ni(s)": [1.84]}, "own_bonds_Å": {"Ni1–C2": 1.92, "C2–O3": 1.17, "Ni1–C4": 1.93, "C4–O5": 1.17}, "bader_charge_e": -0.42, "bader_charges_e": {"Ni1": 0.16, "C2": 0.77, "O3": -1.06, "C4": 0.77, "O5": -1.06}, "work_function_eV": {"clean": 4.95, "with_it": 5.5}, "d_band_centre_of_the_bonded_atoms_when_clean_eV": -1.33, "largest_move_of_a_slab_atom_Å": 0.52, "wavenumbers_cm-1": "41 45 86 112 154 211 225 316 346 378 385 392 393 1861 1894", "poses_and_their_eV_above_it_on_the_structures_mesh": [["Ni to 2 Ni and 1 Si; C to 1 Ni (×2)", 0.0], ["Ni to 4 Ni and 1 Si; C to 1 Ni; C to 2 Ni", 0.08], ["Ni to 3 Ni and 2 Si; C to 1 Ni", 0.17], ["Ni to 3 Ni and 2 Si; C to 1 Ni (×2)", 0.21]], "structure_Å": "Ni1 0.00 0.00 1.08; C2 -1.70 0.47 1.85; O3 -2.00 0.64 2.97; C4 0.56 -1.68 1.85; O5 0.75 -1.96 2.97; Si(s) 0.10 0.11 -1.15; Ni(s) 0.58 -2.11 0.06; Ni(s) -2.14 0.47 0.07"}, "run_times": ["a search for a fragment's poses with the learned potential PET-MAD (77 atoms): 711 s on 16 vCPUs (AMD EPYC).", "relaxations with a learned potential, and not DFT (77 atoms): 31 s on one shared H100.", "rev-vdW-DF2 relaxation of a slab, 6 runs (72 to 77 atoms): 23 to 198 s each on 16 vCPUs (AMD EPYC).", "rev-vdW-DF2 single point on a slab, with a search for lower electronic states, 4 runs (72 to 77 atoms): 21 to 321 s each on 16 vCPUs (AMD EPYC).", "r²SCAN+rVV10 single point on a slab, with a search for lower electronic states, 2 runs (72 to 77 atoms): 89 to 505 s each on 16 vCPUs (AMD EPYC, Intel Xeon).", "optB88-vdW single point on a slab, with a search for lower electronic states, 2 runs (72 to 77 atoms): 32 to 72 s each on 16 vCPUs (AMD EPYC, Intel Xeon).", "RPBE single point on a slab, with a search for lower electronic states, 2 runs (72 to 77 atoms): 26 to 53 s each on 16 vCPUs (AMD EPYC, Intel Xeon).", "rev-vdW-DF2 force constants of an adsorbate by finite differences in the DFT code (77 atoms): 1,136 s on 16 vCPUs (Intel Xeon)."]}